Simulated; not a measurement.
{"formula": "Sr3BN3", "space_group": "P4/mmm", "property": "phonon spectrum", "method": {"name": "harmonic phonons by finite displacements in r²SCAN", "program": "The DFT code for the forces and phonopy 4.13 for the interpolation, with our own scripts for the force constants and sums", "known_error": "In our tests of r²SCAN on insulators without moments, the highest optical frequency at Γ, without any longitudinal shift, was typically 1.3% from the measured one (91 crystals) and the entropy at 298 K 1.2% (62), with nine in ten within about 6 and 4%, but one soft polar mode was 30% too low."}, "notes": ["The force constants are from frozen waves at 7 distinct wavevectors, on a superlattice that is at least 10 Å across.", "The LO–TO splitting is from Born charges and ε∞ found by perturbation theory with r²SCAN.", "The optical frequencies at Γ are without the shift of the longitudinal modes.", "The sums over the modes are given whether or not the crystal survives to each temperature, and leave out anharmonicity and thermal expansion.", "An instability between the calculated wavevectors could be missed, as could a weak one to a uniform strain.", "The Debye temperature is that of a Debye spectrum with the same mean frequency, and can lie far from the usual one, which rests on the sound waves.", "The dispersion's lines are in the reciprocal axes of the conventional cell, and run from Γ up to the wave that doubles the primitive cell. A point with * is interpolated, which is least sure for the lowest branches, and can make a real mode imaginary. At ζ = 0 the longitudinal modes have their shift for that direction."], "caution": "Some of these results are doubtful; see the notes after them.", "values": {"has_imaginary_modes": null, "highest_frequency_cm-1": 1739, "optical_frequencies_at_gamma_cm-1": [71, 71, 116, 116, 139, 167, 167, 203, 206, 208, 208, 212, 212, 464, 606, 606, 1026, 1697], "highest_longitudinal_frequency_at_gamma_cm-1": 1739, "frequencies_at_zone_boundary_cm-1": {"Z": [13, 13, 67, 67, 89, 117, 117, 128, 166, 166, 178, 209, 209, 212, 212, 268, 554, 606, 606, 1025, 1739], "M": [79, 115, 116, 116, 147, 147, 149, 168, 168, 175, 246, 246, 262, 262, 309, 309, 407, 610, 610, 1024, 1645], "X": [91, 98, 99, 103, 106, 144, 159, 175, 177, 207, 221, 227, 230, 293, 316, 405, 460, 606, 612, 1025, 1648], "R": [95, 97, 103, 106, 120, 124, 146, 164, 199, 203, 221, 227, 229, 279, 339, 405, 464, 606, 614, 1025, 1649], "A": [107, 116, 116, 120, 145, 147, 147, 167, 167, 172, 248, 248, 259, 259, 309, 309, 428, 610, 610, 1022, 1646]}, "dispersion_cm-1": {"(ζ, 0, 0)": {"ζ = 0": [0, 0, 0, 71, 71, 116, 116, 139, 167, 199, 203, 206, 208, 208, 212, 386, 464, 606, 612, 1026, 1697], "ζ = 1/8*": [14, 34, 62, 76, 90, 118, 129, 140, 180, 199, 199, 212, 214, 225, 227, 388, 463, 606, 612, 1026, 1689], "ζ = 1/4*": [45, 63, 85, 106, 115, 118, 146, 151, 189, 200, 201, 220, 222, 257, 272, 394, 462, 606, 612, 1025, 1671], "ζ = 3/8*": [74, 87, 94, 105, 115, 141, 162, 165, 175, 205, 214, 225, 230, 283, 305, 401, 460, 606, 612, 1025, 1654], "ζ = 1/2": [91, 98, 99, 103, 106, 144, 159, 175, 177, 207, 221, 227, 230, 293, 316, 405, 460, 606, 612, 1025, 1648]}, "(ζ, ζ, 0)": {"ζ = 0": [0, 0, 0, 71, 71, 116, 116, 139, 167, 199, 203, 206, 208, 208, 212, 386, 464, 606, 612, 1026, 1697], "ζ = 1/8*": [27, 49, 82, 89, 93, 125, 131, 142, 196, 196, 198, 219, 219, 234, 244, 386, 462, 606, 612, 1025, 1682], "ζ = 1/4*": [65, 86, 102, 119, 127, 141, 150, 151, 178, 188, 231, 240, 258, 266, 278, 377, 451, 608, 611, 1024, 1657], "ζ = 3/8*": [81, 106, 108, 123, 140, 151, 159, 162, 163, 181, 242, 256, 261, 268, 296, 340, 424, 609, 610, 1024, 1645], "ζ = 1/2": [79, 115, 116, 116, 147, 147, 149, 168, 168, 175, 246, 246, 262, 262, 309, 309, 407, 610, 610, 1024, 1645]}, "(0, 0, ζ)": {"ζ = 0": [0, 0, 0, 71, 71, 116, 116, 155, 167, 167, 206, 208, 208, 212, 212, 235, 556, 606, 606, 1026, 1739], "ζ = 1/8*": [4, 4, 27, 70, 70, 116, 116, 153, 167, 167, 198, 208, 208, 212, 212, 243, 555, 606, 606, 1026, 1739], "ζ = 1/4*": [8, 8, 54, 69, 69, 117, 117, 148, 167, 167, 187, 209, 209, 212, 212, 255, 555, 606, 606, 1026, 1739], "ζ = 3/8*": [12, 12, 68, 68, 77, 117, 117, 137, 166, 166, 180, 209, 209, 212, 212, 264, 554, 606, 606, 1026, 1739], "ζ = 1/2": [13, 13, 67, 67, 89, 117, 117, 128, 166, 166, 178, 209, 209, 212, 212, 268, 554, 606, 606, 1025, 1739]}}, "density_of_states": {"bin_width_cm-1": 100, "percent_of_modes": [11, 37, 22, 6, 5, 1, 10, 0, 0, 0, 5, 0, 0, 0, 0, 0, 4, 0]}, "mean_frequency_cm-1": 347, "mean_frequency_by_element_cm-1": {"Sr": 134, "B": 754, "N": 424}, "debye_temperature_of_the_mean_frequency_K": 665, "widest_gap_cm-1": 619, "branch_groups": [{"branches": 17, "range_cm-1": [0, 556], "kinetic_energy_percent": {"Sr": 53, "N": 42}}, {"branches": 2, "range_cm-1": [606, 614], "kinetic_energy_percent": {"B": 71, "N": 28}}, {"branches": 1, "range_cm-1": [1022, 1026], "kinetic_energy_percent": {"N": 100}}, {"branches": 1, "range_cm-1": [1645, 1739], "kinetic_energy_percent": {"B": 72, "N": 28}}], "zero_point_energy_meV_per_atom": 64.5, "vibrational_free_energy_meV_per_atom": {"50 K": 64, "100 K": 62, "200 K": 48, "298 K": 26, "600 K": -79, "1000 K": -272}, "vibrational_entropy_J_per_K_mol_atoms": {"50 K": 2.1, "100 K": 7.7, "200 K": 17.8, "298 K": 25.3, "600 K": 40.3, "1000 K": 52.3}, "isochoric_heat_capacity_J_per_K_mol_atoms": {"50 K": 4.8, "100 K": 11.4, "200 K": 17.4, "298 K": 19.9, "600 K": 22.8, "1000 K": 24.0}, "isochoric_specific_heat_at_298_K_J_per_g_K": 0.441, "mean_on_site_force_constant_N_per_m": {"Sr": 108, "B": 546, "N": 243}, "rms_displacement_along_one_axis_at_298_K_Å": null, "rms_displacement_along_one_axis_at_0_K_Å": null, "rms_displacement_by_axis_at_298_K_Å": null}, "structure": {"cell": {"a": 3.825, "c": 8.395}, "sites": [["Sr", "1a", 0, 0, 0], ["Sr", "2h", 0.5, 0.5, 0.2858], ["B", "1b", 0, 0, 0.5], ["N", "1c", 0.5, 0.5, 0], ["N", "2g", 0, 0, 0.3392]], "relaxed_in": "r²SCAN", "starting_structure": "a calculated one from the Open Quantum Materials Database"}, "ground_state": {"method": "r²SCAN", "program": "dft", "energy_above_hull_meV_per_atom": 0, "magnetic_order": "none"}, "notes_on_the_results": {"notes": ["The zone's boundary is listed only where a wave doubles the cell. The softest mode there has 85% of its kinetic energy on Sr and 15% on N, and moves the atoms mostly perpendicular to c.", "A mode at Γ or on the zone's boundary is too soft, beside the calculation's noise, to be sure of its frequency or that it's real, so the displacements are unsettled and may be far off, and the sums at 50 to 200 K are less sure than the rest.", "The remaining notes are on the crystal's structure and ground state.", "At its size, the gap in r²SCAN is typically 20 to 40% too narrow, by our tests, and can be under half the real one."]}, "run_times": {"this_property": ["r²SCAN single point (7 atoms, 512 k-points): 16 s on 4 vCPUs (AMD EPYC).", "r²SCAN single point, 34 runs: from 12 s (7 atoms, 512 k-points) to 44 s (28 atoms, 128 k-points) on 16 vCPUs, summing to 12 min.", "r²SCAN DFPT permittivity and Born charges with their ground state (7 atoms, 192 k-points, 605-point k-mesh for the density and further k-points of its own for the field's response): 17 s on 16 vCPUs (AMD EPYC).", "phonopy, phonon spectrum and thermal properties from given force constants (7 atoms): 2 s on 4 vCPUs (AMD EPYC).", "phonopy, phonon density of states from given force constants (7 atoms): 2 s on 4 vCPUs (AMD EPYC).", "phonopy, phonon dispersion from given force constants (7 atoms): 2 s on 4 vCPUs (AMD EPYC).", "Together these used 3.4 vCPU-hours."]}}